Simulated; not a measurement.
{"subject": "Diffusion of Sn along the Σ5 (310)[001] symmetric tilt boundary of Ir (fcc)", "series": ["Solutes and the host's own atoms diffusing along the Σ5 (310)[001] symmetric tilt boundary of Ir (fcc), in which the moving element changes", "Diffusion of Sn along grain boundaries of Ir (fcc), in which the boundary changes", "Diffusion of Sn along the Σ5 (310)[001] symmetric tilt boundary of metals, in which the host changes"], "method": "Plane-wave PAW r²SCAN, at a cutoff of 570 eV, with no spin–orbit coupling, zero-point energy, tunnelling or entropy. The periodic cell has 176 sites and one defect, 9.8 Å from its images. Its size is fixed, as are the atoms at its second boundary, 13.8 Å away. The perfect crystal's cell has 108 sites, and meshes that are about as dense. A learned potential proposed the defect's forms and the hops between them, some of several atoms at once, within about 4.5 Å of the boundary. An optimiser of ours then relaxed on r²SCAN's forces the forms that might be lowest, and the forms and saddles of the lowest routes, aiming at 0.03 eV/Å, on 4 k-points and with a Gaussian smearing of 0.25 eV. Those runs had no spin. It passed by those of the host's hops that the potential, corrected by the case's DFT results, put about 0.3 eV or more under their route's top. Hops in which atoms pass from site to site in a ring round the cell were left out. Each relaxed hop was traced from end to end, in steps that move no atom by more than about 1 Å, so a short one may have no points but its ends and its top. No frequencies were calculated. Each energy is a single point on 23 k-points, with a search for lower electronic states, extrapolated from a smearing of 0.15 eV. There the program solves a few k-points and interpolates to the rest, and the search's trials take a coarser mesh. The other methods are such single points on r²SCAN's deciding structures, on 23 k-points, scaled to their own volume of Ir: PBEsol (330 eV, lengths × 0.9959) and RPBE (330 eV, lengths × 1.011). Lengths, charges and moments are r²SCAN's. A route is a chain of hops that carries Sn on without end, at least partly along the named direction, and its migration barrier is its highest point over that defect's lowest form. A guest and its vacancy or extra atom travel together, within about half the cell's width, so routes on which they part are left out. Each activation energy counts from the lowest state in its own cell, so where the boundary binds the mover it can have a higher one than the crystal and still carry more. An activation energy adds the cost of forming that defect from the lowest state of Sn in the same cell, with the host's atoms taken from or given to the perfect crystal.", "known_errors": "In random cases without a gap, a second search, twice as hard and on another potential, changed the easiest direction's value by 0.03 eV on average (2% of the mean value), and by over 0.1 eV in 4 of 32, and the other direction's by 0.02 eV on average (1% of the mean value), and by over 0.1 eV in 3 of 32. In tests, mostly of metals' grain boundaries, a new search in a cell of about twice the area changed the easiest direction's value by 0.15 eV on average (8% of the mean value), and by over 0.1 eV in 7 of 12, and the other direction's by 0.13 eV on average (6% of the mean value), and by over 0.1 eV in 3 of 11. One ordered boundary or interface at 0 K isn't a real one, which is more disordered and has many routes.", "lab_check": "This sort missed its lab check, of activation energies in metals. Differences between guests in one metal were off by 0.41 eV, or 148% of their measured size. Differences between metals' self-diffusion were off by 0.50 eV, or 54% of their measured size. Most guests' measurements are of the triple product, which includes segregation, and were compared with the route's top over the guest in the perfect crystal. The median of three of our higher-energy boundaries stood for a polycrystal. Each was taken in its easiest direction, though a real polycrystal needs the harder ones too.", "clean_boundary": {"method": "r²SCAN", "crystal": "fcc", "sigma": 5, "disorientation_deg": 36.87, "energy_J_m2": 1.66, "excess_volume_A": 0.41, "work_of_separation_J_m2": 5.01, "roomiest_hole_radius_A": 2.13, "roomiest_hole_radius_in_the_bulk_A": 1.92, "repeat_in_coincidence_cells": 1, "found_by": "A search of 1,660 trials on interatomic potentials, ranked by the learned PET-MAD, varied the grains' slide, the boundary's number of atoms and its repeat, at the crystal's composition. r²SCAN relaxed the lowest candidates, and this is the lowest of those that ended soundly, or the simplest that ties with it."}, "in_the_perfect_crystal": [{"defect": "Sn on a site", "searched": {"PET-MAD": {"starts": 5, "forms": 1}, "r²SCAN": {"forms": 1}}, "forms": [{"form": "A", "Sn": {"neighbours_A": {"Ir": [2.76, 2.76, 2.76, 2.76, 2.76, 2.76, 2.76, 2.76, 2.76, 2.76, 2.76, 2.76]}, "next_atom_beyond_those_A": 3.84, "Voronoi_volume_A3": 14.9, "from_the_nearest_Ir_site_A": 0.0, "Bader_charge_e": 1.2}, "over_the_lowest_form_eV": {"r²SCAN": 0.0}}], "lowest_form_over_the_lowest_state_of_Sn_here_eV": {"r²SCAN": 0.0, "PBEsol": 0.0, "RPBE": 0.0}}, {"defect": "Sn in place of Ir, with one Ir vacancy", "searched": {"PET-MAD": {"starts": 20, "forms": 4, "paths": 8}, "r²SCAN": {"forms": 2, "paths": 2}}, "forms": [{"form": "A", "Sn": {"neighbours_A": {"Ir": [2.68, 2.68, 2.68, 2.68, 2.76, 2.76, 2.85, 2.85, 2.85, 2.85, 2.92]}, "next_atom_beyond_those_A": 3.67, "Voronoi_volume_A3": 16.5, "from_the_nearest_Ir_site_A": 0.2, "Bader_charge_e": 1.15}, "emptiest_Ir_site_before_it_was_emptied": {"neighbours_A": {"Ir": [2.72, 2.72, 2.72, 2.72, 2.72, 2.72, 2.72, 2.72, 2.72, 2.72, 2.72, 2.72]}, "next_atom_beyond_those_A": 3.84, "Voronoi_volume_A3": 14.2}, "nearest_atom_to_that_site_now_A": 2.52, "Sn_to_that_A": 2.52, "over_the_lowest_form_eV": {"r²SCAN": 0.0}}, {"form": "B", "Sn": {"neighbours_A": {"Ir": [2.75, 2.76, 2.76, 2.76, 2.76, 2.77, 2.77, 2.77, 2.77, 2.77, 2.78, 2.78]}, "next_atom_beyond_those_A": 3.83, "Voronoi_volume_A3": 15.0, "from_the_nearest_Ir_site_A": 0.01, "Bader_charge_e": 1.18}, "emptiest_Ir_site_before_it_was_emptied": {"neighbours_A": {"Ir": [2.72, 2.72, 2.72, 2.72, 2.72, 2.72, 2.72, 2.72, 2.72, 2.72, 2.72, 2.72]}, "next_atom_beyond_those_A": 3.84, "Voronoi_volume_A3": 14.2}, "nearest_atom_to_that_site_now_A": 2.64, "Sn_to_that_A": 4.7, "over_the_lowest_form_eV": {"r²SCAN": 0.46}}], "lowest_form_over_the_lowest_state_of_Sn_here_eV": {"r²SCAN": 1.21, "PBEsol": 1.41, "RPBE": 1.12}, "main_hops": [{"hop": 1, "between_forms": ["A", "A"], "atoms_that_move_A": [["Sn", 2.32]], "Sn_at_the_top": {"neighbours_A": {"Ir": [2.5, 2.51, 2.51, 2.51]}, "next_atom_beyond_those_A": 3.02, "Voronoi_volume_A3": 18.4, "Bader_charge_e": 1.15}, "top_over_its_two_ends_eV": {"r²SCAN": [0.81, 0.81]}, "top_over_the_lowest_form_eV": {"r²SCAN": 0.81}}, {"hop": 2, "between_forms": ["A", "B"], "atoms_that_move_A": [["Ir", 2.61]], "Ir_at_the_top": {"neighbours_A": {"Ir": [2.48, 2.49, 2.49, 2.5, 2.87, 2.91, 2.94, 2.95]}, "next_atom_beyond_those_A": 3.42, "Voronoi_volume_A3": 17.7, "Bader_charge_e": 0.06}, "top_over_its_two_ends_eV": {"r²SCAN": [2.67, 2.21]}, "top_over_the_lowest_form_eV": {"r²SCAN": 2.67}}], "lowest_route_in_any_direction": {"hops_in_a_repeat": 7, "repeat_A": 2.72, "highest_hop": 2, "migration_barrier_eV": {"r²SCAN": 2.67, "PBEsol": 2.8, "RPBE": 2.5}}}, {"defect": "Sn as an interstitial, or on a site beside an interstitial Ir atom", "not_calculated": "The learned potential put this defect's forms, and any routes that it found, over 1 eV above another's."}], "at_the_boundary": [{"defect": "Sn on a site", "searched": {"PET-MAD": {"starts": 23, "forms": 7}, "r²SCAN": {"forms": 1}}, "forms": [{"form": "A", "Sn": {"height_A": 0.82, "neighbours_A": {"Ir": [2.73, 2.74, 2.76, 2.77, 2.9, 2.9, 2.9, 2.92, 2.92, 3.0, 3.22]}, "next_atom_beyond_those_A": 3.47, "Voronoi_volume_A3": 17.8, "from_the_nearest_Ir_site_A": 0.27, "Bader_charge_e": 1.1}, "over_the_lowest_form_eV": {"r²SCAN": 0.0}}], "lowest_form_over_the_lowest_state_of_Sn_here_eV": {"r²SCAN": 0.0, "PBEsol": 0.0, "RPBE": 0.0}}, {"defect": "Sn in place of Ir, with one Ir vacancy", "searched": {"PET-MAD": {"starts": 169, "forms": 157, "paths": 564}, "r²SCAN": {"forms": 13, "paths": 8, "further_tops_looked_at": 4}}, "forms": [{"form": "A", "Sn": {"height_A": 0.0, "neighbours_A": {"Ir": [2.71, 2.71, 2.76, 2.83, 2.83, 3.05, 3.05, 3.11, 3.13]}, "next_atom_beyond_those_A": 3.4, "Voronoi_volume_A3": 20.0, "from_the_nearest_Ir_site_A": 0.64, "Bader_charge_e": 0.95}, "emptiest_Ir_site_before_it_was_emptied": {"height_A": 1.81, "neighbours_A": {"Ir": [2.5, 2.64, 2.65, 2.65, 2.67, 2.68, 2.71, 2.71, 2.74, 2.74]}, "next_atom_beyond_those_A": 3.69, "Voronoi_volume_A3": 14.9}, "nearest_atom_to_that_site_now_A": 1.87, "Sn_to_that_A": 1.87, "over_the_lowest_form_eV": {"r²SCAN": 0.0}}, {"form": "B", "Sn": {"height_A": 0.6, "neighbours_A": {"Ir": [2.53, 2.65, 2.69, 2.75, 2.76, 2.81, 2.87, 2.96, 3.27, 3.33]}, "next_atom_beyond_those_A": 3.72, "Voronoi_volume_A3": 18.7, "from_the_nearest_Ir_site_A": 0.13, "Bader_charge_e": 0.97}, "emptiest_Ir_site_before_it_was_emptied": {"height_A": 1.09, "neighbours_A": {"Ir": [2.72, 2.72, 2.72, 2.74, 2.74, 2.74, 2.77, 2.77, 2.78, 2.78]}, "next_atom_beyond_those_A": 3.46, "Voronoi_volume_A3": 16.6}, "nearest_atom_to_that_site_now_A": 2.65, "Sn_to_that_A": 2.65, "over_the_lowest_form_eV": {"r²SCAN": 0.38}}, {"form": "C", "Sn": {"height_A": 0.5, "neighbours_A": {"Ir": [2.66, 2.68, 2.74, 2.74, 2.8, 2.92, 3.13, 3.17, 3.18]}, "next_atom_beyond_those_A": 3.39, "Voronoi_volume_A3": 19.7, "from_the_nearest_Ir_site_A": 1.02, "Bader_charge_e": 1.02}, "emptiest_Ir_site_before_it_was_emptied": {"height_A": 0.59, "neighbours_A": {"Ir": [2.5, 2.63, 2.63, 2.64, 2.66, 2.77, 2.77, 2.78, 2.78]}, "next_atom_beyond_those_A": 3.26, "Voronoi_volume_A3": 15.4}, "nearest_atom_to_that_site_now_A": 1.91, "Sn_to_that_A": 1.91, "over_the_lowest_form_eV": {"r²SCAN": 0.44}}, {"form": "D", "Sn": {"height_A": 0.81, "neighbours_A": {"Ir": [2.72, 2.72, 2.77, 2.78, 2.88, 2.89, 2.92, 2.93, 2.93, 2.99, 3.21]}, "next_atom_beyond_those_A": 3.47, "Voronoi_volume_A3": 17.9, "from_the_nearest_Ir_site_A": 0.28, "Bader_charge_e": 1.08}, "emptiest_Ir_site_before_it_was_emptied": {"height_A": 1.09, "neighbours_A": {"Ir": [2.72, 2.72, 2.72, 2.74, 2.74, 2.74, 2.77, 2.77, 2.78, 2.78]}, "next_atom_beyond_those_A": 3.46, "Voronoi_volume_A3": 16.6}, "nearest_atom_to_that_site_now_A": 2.7, "Sn_to_that_A": 3.62, "over_the_lowest_form_eV": {"r²SCAN": 0.48}}, {"form": "E", "Sn": {"height_A": 0.76, "neighbours_A": {"Ir": [2.73, 2.73, 2.75, 2.75, 2.84, 2.95, 2.95, 2.95, 2.96, 3.08, 3.15, 3.41, 3.41]}, "next_atom_beyond_those_A": 3.69, "Voronoi_volume_A3": 18.1, "from_the_nearest_Ir_site_A": 0.35, "Bader_charge_e": 1.07}, "emptiest_Ir_site_before_it_was_emptied": {"height_A": 1.09, "neighbours_A": {"Ir": [2.72, 2.72, 2.72, 2.74, 2.74, 2.74, 2.77, 2.77, 2.78, 2.78]}, "next_atom_beyond_those_A": 3.46, "Voronoi_volume_A3": 16.6}, "nearest_atom_to_that_site_now_A": 2.68, "Sn_to_that_A": 3.45, "over_the_lowest_form_eV": {"r²SCAN": 0.5}}, {"form": "F", "Sn": {"height_A": 0.57, "neighbours_A": {"Ir": [2.53, 2.69, 2.69, 2.69, 2.77, 2.84, 2.85, 2.87, 2.87, 3.21, 3.3]}, "next_atom_beyond_those_A": 3.74, "Voronoi_volume_A3": 16.5, "from_the_nearest_Ir_site_A": 0.04, "Bader_charge_e": 0.97}, "emptiest_Ir_site_before_it_was_emptied": {"height_A": 1.81, "neighbours_A": {"Ir": [2.5, 2.64, 2.65, 2.65, 2.67, 2.68, 2.71, 2.71, 2.74, 2.74]}, "next_atom_beyond_those_A": 3.69, "Voronoi_volume_A3": 14.9}, "nearest_atom_to_that_site_now_A": 2.3, "Sn_to_that_A": 3.97, "over_the_lowest_form_eV": {"r²SCAN": 1.01}}], "lowest_form_over_the_lowest_state_of_Sn_here_eV": {"r²SCAN": 1.01, "PBEsol": 1.13, "RPBE": 0.92}, "main_hops": [{"hop": 1, "between_forms": ["B", "C"], "atoms_that_move_A": [["Sn", 1.79]], "Sn_at_the_top": {"height_A": 0.57, "neighbours_A": {"Ir": [2.53, 2.58, 2.61, 2.77, 2.8, 2.99]}, "next_atom_beyond_those_A": 3.21, "Voronoi_volume_A3": 20.2, "Bader_charge_e": 1.01}, "top_over_its_two_ends_eV": {"r²SCAN": [0.26, 0.2]}, "top_over_the_lowest_form_eV": {"r²SCAN": 0.64}}, {"hop": 2, "between_forms": ["C", "E"], "atoms_that_move_A": [["Ir", 2.83]], "Ir_at_the_top": {"height_A": 0.13, "neighbours_A": {"Ir": [2.47, 2.56, 2.59, 2.63, 2.83], "Sn": [2.81]}, "next_atom_beyond_those_A": 3.22, "Voronoi_volume_A3": 19.3, "Bader_charge_e": -0.1}, "top_over_its_two_ends_eV": {"r²SCAN": [1.3, 1.24]}, "top_over_the_lowest_form_eV": {"r²SCAN": 1.74}}, {"hop": 3, "between_forms": ["B", "F"], "atoms_that_move_A": [["Ir", 2.68]], "Ir_at_the_top": {"height_A": 1.36, "neighbours_A": {"Ir": [2.38, 2.51, 2.55, 2.71, 2.77, 2.79, 2.84]}, "next_atom_beyond_those_A": 3.3, "Voronoi_volume_A3": 18.3, "Bader_charge_e": 0.02}, "top_over_its_two_ends_eV": {"r²SCAN": [1.4, 0.77]}, "top_over_the_lowest_form_eV": {"r²SCAN": 1.78}}, {"hop": 4, "between_forms": ["D", "E"], "atoms_that_move_A": [["Sn", 3.34]], "Sn_at_the_top": {"height_A": 0.48, "neighbours_A": {"Ir": [2.48, 2.49, 2.56, 2.56, 2.92, 3.03, 3.05]}, "next_atom_beyond_those_A": 3.59, "Voronoi_volume_A3": 20.6, "Bader_charge_e": 1.08}, "top_over_its_two_ends_eV": {"r²SCAN": [1.32, 1.3]}, "top_over_the_lowest_form_eV": {"r²SCAN": 1.8}}], "lowest_route_along_[001]": {"hops_in_a_repeat": 6, "repeat_A": {"[001]": 3.85, "[1-30]": 0.0}, "highest_hop": 3, "migration_barrier_eV": {"r²SCAN": 1.78, "PBEsol": 1.98, "RPBE": 1.69}}, "lowest_route_along_[1-30]": {"hops_in_a_repeat": 14, "repeat_A": {"[001]": 0.0, "[1-30]": 6.08}, "highest_hop": 4, "migration_barrier_eV": {"r²SCAN": 1.8, "PBEsol": 2.1, "RPBE": 1.7}}}, {"defect": "Sn as an interstitial, or on a site beside an interstitial Ir atom", "searched": {"PET-MAD": {"starts": 135, "forms": 71, "paths": 1478}, "r²SCAN": {"forms": 18, "paths": 17, "further_tops_looked_at": 22}}, "forms": [{"form": "A", "Sn": {"height_A": 2.51, "neighbours_A": {"Ir": [2.74, 2.76, 2.76, 2.8, 2.8, 2.88, 2.88, 3.04, 3.08, 3.08, 3.17, 3.25, 3.26]}, "next_atom_beyond_those_A": 3.69, "Voronoi_volume_A3": 17.9, "from_the_nearest_Ir_site_A": 0.48, "Bader_charge_e": 1.14}, "Ir_atom_farthest_off_a_site": {"height_A": 1.12, "neighbours_A": {"Ir": [2.47, 2.54, 2.62, 2.62, 2.62, 2.72, 2.78, 2.8, 3.08], "Sn": [2.8]}, "next_atom_beyond_those_A": 3.39, "Voronoi_volume_A3": 15.2, "from_the_nearest_Ir_site_A": 1.56}, "Sn_to_that_A": 2.8, "host_atoms_well_off_their_sites": 4, "over_the_lowest_form_eV": {"r²SCAN": 0.0}}, {"form": "B", "Sn": {"height_A": 1.35, "neighbours_A": {"Ir": [2.52, 2.54, 2.63, 2.64, 2.7, 2.78, 2.85, 2.99, 3.12]}, "next_atom_beyond_those_A": 3.34, "Voronoi_volume_A3": 16.7, "from_the_nearest_Ir_site_A": 1.37, "Bader_charge_e": 1.07}, "Ir_atom_farthest_off_a_site": {"height_A": 1.1, "neighbours_A": {"Ir": [2.49, 2.55, 2.57, 2.58, 2.6, 2.7, 2.83, 3.01], "Sn": [2.7]}, "next_atom_beyond_those_A": 3.24, "Voronoi_volume_A3": 15.3, "from_the_nearest_Ir_site_A": 1.65}, "Sn_to_that_A": 2.7, "host_atoms_well_off_their_sites": 3, "over_the_lowest_form_eV": {"r²SCAN": 0.34}}, {"form": "C", "Sn": {"height_A": 0.5, "neighbours_A": {"Ir": [2.59, 2.6, 2.62, 2.78, 2.94, 2.94, 2.97, 3.05, 3.11, 3.11, 3.11, 3.12]}, "next_atom_beyond_those_A": 3.33, "Voronoi_volume_A3": 17.1, "from_the_nearest_Ir_site_A": 0.82, "Bader_charge_e": 1.14}, "Ir_atom_farthest_off_a_site": {"height_A": 0.27, "neighbours_A": {"Ir": [2.41, 2.56, 2.56, 2.58, 2.58, 2.62, 2.88, 2.88, 2.91], "Sn": [2.62]}, "next_atom_beyond_those_A": 3.44, "Voronoi_volume_A3": 14.1, "from_the_nearest_Ir_site_A": 1.69}, "Sn_to_that_A": 2.62, "host_atoms_well_off_their_sites": 2, "over_the_lowest_form_eV": {"r²SCAN": 0.55}}, {"form": "D", "Sn": {"height_A": 0.92, "neighbours_A": {"Ir": [2.47, 2.47, 2.52, 2.63, 2.63, 2.65, 2.71, 2.71]}, "next_atom_beyond_those_A": 3.36, "Voronoi_volume_A3": 15.1, "from_the_nearest_Ir_site_A": 1.47, "Bader_charge_e": 1.09}, "Ir_atom_farthest_off_a_site": {"height_A": 0.17, "neighbours_A": {"Sn": [2.52], "Ir": [2.54, 2.54, 2.59, 2.61, 2.61, 2.63, 2.84, 2.84, 2.92]}, "next_atom_beyond_those_A": 3.57, "Voronoi_volume_A3": 14.7, "from_the_nearest_Ir_site_A": 1.5}, "Sn_to_that_A": 2.52, "host_atoms_well_off_their_sites": 1, "over_the_lowest_form_eV": {"r²SCAN": 0.72}}, {"form": "E", "Sn": {"height_A": 1.77, "neighbours_A": {"Ir": [2.52, 2.58, 2.63, 2.7, 2.79, 2.81, 2.88, 2.94, 3.14, 3.23]}, "next_atom_beyond_those_A": 3.58, "Voronoi_volume_A3": 17.2, "from_the_nearest_Ir_site_A": 0.39, "Bader_charge_e": 1.05}, "Ir_atom_farthest_off_a_site": {"height_A": 1.25, "neighbours_A": {"Ir": [2.51, 2.53, 2.55, 2.56, 2.65, 2.69, 2.84, 2.91], "Sn": [2.81]}, "next_atom_beyond_those_A": 3.18, "Voronoi_volume_A3": 15.4, "from_the_nearest_Ir_site_A": 1.5}, "Sn_to_that_A": 2.81, "host_atoms_well_off_their_sites": 5, "over_the_lowest_form_eV": {"r²SCAN": 0.79}}, {"form": "F", "Sn": {"height_A": 1.62, "neighbours_A": {"Ir": [2.54, 2.56, 2.58, 2.61, 2.67, 2.69, 2.85, 2.88, 2.9]}, "next_atom_beyond_those_A": 3.21, "Voronoi_volume_A3": 15.6, "from_the_nearest_Ir_site_A": 0.46, "Bader_charge_e": 1.15}, "Ir_atom_farthest_off_a_site": {"height_A": 0.3, "neighbours_A": {"Ir": [2.43, 2.54, 2.55, 2.57, 2.57, 2.61, 2.68, 2.8, 2.88, 2.91]}, "next_atom_beyond_those_A": 3.41, "Voronoi_volume_A3": 14.2, "from_the_nearest_Ir_site_A": 1.71}, "Sn_to_that_A": 4.23, "host_atoms_well_off_their_sites": 3, "over_the_lowest_form_eV": {"r²SCAN": 0.98}}], "lowest_form_over_the_lowest_state_of_Sn_here_eV": {"r²SCAN": 1.43, "PBEsol": 1.52, "RPBE": 1.32}, "main_hops": [{"hop": 1, "between_forms": ["E", "B"], "atoms_that_move_A": [["Ir", 1.36], ["Ir", 1.3], ["Sn", 1.04], ["Ir", 1.03]], "Sn_at_the_top": {"height_A": 1.78, "neighbours_A": {"Ir": [2.53, 2.6, 2.64, 2.68, 2.77, 2.8, 2.85, 2.92, 2.98, 3.09]}, "next_atom_beyond_those_A": 3.57, "Voronoi_volume_A3": 16.5, "Bader_charge_e": 1.06}, "top_over_its_two_ends_eV": {"r²SCAN": [0.2, 0.65]}, "top_over_the_lowest_form_eV": {"r²SCAN": 0.99}}, {"hop": 2, "between_forms": ["one that isn't listed", "one that isn't listed"], "atoms_that_move_A": [["Ir", 1.37], ["Ir", 1.24]], "Ir_at_the_top": {"height_A": 0.63, "neighbours_A": {"Ir": [2.52, 2.59, 2.65, 2.72, 2.72, 2.78, 2.91, 2.97, 3.05, 3.13]}, "next_atom_beyond_those_A": 3.22, "Voronoi_volume_A3": 16.3, "Bader_charge_e": 0.05}, "top_over_the_lowest_form_eV": {"r²SCAN": 1.19}}, {"hop": 3, "between_forms": ["one that isn't listed", "one that isn't listed"], "atoms_that_move_A": [["Ir", 1.48], ["Ir", 1.42], ["Ir", 1.02]], "Ir_at_the_top": {"height_A": 1.56, "neighbours_A": {"Ir": [2.5, 2.5, 2.51, 2.52, 2.59, 2.69, 2.74]}, "next_atom_beyond_those_A": 3.02, "Voronoi_volume_A3": 15.1, "Bader_charge_e": 0.01}, "top_over_the_lowest_form_eV": {"r²SCAN": 1.21}}, {"hop": 4, "between_forms": ["C", "D"], "atoms_that_move_A": [["Ir", 2.16], ["Sn", 1.75], ["Ir", 1.56], ["Ir", 0.91]], "Sn_at_the_top": {"height_A": 0.2, "neighbours_A": {"Ir": [2.51, 2.56, 2.57, 2.65, 2.65, 2.73, 2.76, 2.93, 3.03, 3.03]}, "next_atom_beyond_those_A": 3.45, "Voronoi_volume_A3": 15.8, "Bader_charge_e": 1.11}, "top_over_its_two_ends_eV": {"r²SCAN": [0.69, 0.51]}, "top_over_the_lowest_form_eV": {"r²SCAN": 1.23}}, {"hop": 5, "between_forms": ["F", "E"], "atoms_that_move_A": [["Ir", 1.39], ["Ir", 1.34], ["Ir", 1.3], ["Ir", 1.2], ["Ir", 0.84]], "Ir_at_the_top": {"height_A": 0.54, "neighbours_A": {"Ir": [2.61, 2.65, 2.7, 2.7, 2.75, 2.77, 2.99, 3.0, 3.07, 3.1, 3.17, 3.2, 3.21]}, "next_atom_beyond_those_A": 3.51, "Voronoi_volume_A3": 16.7, "Bader_charge_e": 0.06}, "top_over_its_two_ends_eV": {"r²SCAN": [0.26, 0.46]}, "top_over_the_lowest_form_eV": {"r²SCAN": 1.24}}], "lowest_route_along_[001]": {"hops_in_a_repeat": 10, "repeat_A": {"[001]": 3.85, "[1-30]": 0.0}, "highest_hop": 5, "migration_barrier_eV": {"r²SCAN": 1.24, "PBEsol": 1.25, "RPBE": 1.19}}, "lowest_route_along_[1-30]": {"hops_in_a_repeat": 12, "repeat_A": {"[001]": 0.0, "[1-30]": 6.08}, "highest_hop": 4, "migration_barrier_eV": {"r²SCAN": 1.23, "PBEsol": 1.34, "RPBE": 1.2}}}], "result": {"in the perfect crystal": {"carried_in_r²SCAN_by": "Sn in place of Ir, with one Ir vacancy", "activation_energy_eV": {"r²SCAN": 3.88, "PBEsol": 4.21, "RPBE": 3.62}}, "along [001]": {"carried_in_r²SCAN_by": "Sn as an interstitial, or on a site beside an interstitial Ir atom", "activation_energy_eV": {"r²SCAN": 2.68, "PBEsol": 2.77, "RPBE": 2.51}}, "along [1-30]": {"carried_in_r²SCAN_by": "Sn as an interstitial, or on a site beside an interstitial Ir atom", "activation_energy_eV": {"r²SCAN": 2.67, "PBEsol": 2.86, "RPBE": 2.52}}, "segregation_energy_eV_negative_if_bound": {"r²SCAN": -1.11, "PBEsol": -1.25, "RPBE": -1.14}, "easiest_top_over_the_lowest_state_in_the_perfect_crystal_eV": {"r²SCAN": 1.56, "PBEsol": 1.53, "RPBE": 1.37}, "easiest_direction_less_the_perfect_crystal_eV": {"r²SCAN": -1.21, "PBEsol": -1.44, "RPBE": -1.11}, "agreement": "The methods agree on the sign. In r²SCAN, PBEsol and RPBE the activation energy is lower along the boundary. They span 0.33 eV, or 23% of the largest.", "with_the_segregation_energy_counted": {"about": "That difference plus the segregation energy is the change in the activation energy of the flux of Sn, while it's dilute and in equilibrium with the perfect crystal. A strongly bound one soon fills its sites, and then gains less.", "easiest_direction_less_the_perfect_crystal_eV": {"r²SCAN": -2.32, "PBEsol": -2.69, "RPBE": -2.25}, "agreement": "The methods agree on the sign. In r²SCAN, PBEsol and RPBE that flux has a lower activation energy along the boundary. They span 0.44 eV, or 16% of the largest."}, "log10_rates": {"about": "The common logarithm of (kT/h) exp(−E/kT), per second, with that activation energy as E. The prefactor is assumed, and entropies and correlation are left out, so it may be off by a few powers of ten.", "at_100_C": {"easiest direction": {"r²SCAN": -23.2, "PBEsol": -24.5, "RPBE": -21.0, "spread": 3.5}, "perfect crystal": {"r²SCAN": -39.5, "PBEsol": -44.0, "RPBE": -36.0, "spread": 8.0}}, "at_400_C": {"easiest direction": {"r²SCAN": -6.8, "PBEsol": -7.6, "RPBE": -5.6, "spread": 2.0}, "perfect crystal": {"r²SCAN": -15.9, "PBEsol": -18.4, "RPBE": -14.0, "spread": 4.4}}}}, "structures": {"of": "Sn as an interstitial, or on a site beside an interstitial Ir atom, at the boundary, relaxed in r²SCAN", "cell_A": [[7.69, 6.0794, 0.0], [-7.69, 6.0794, 0.0], [0.0, 0.0, 27.5599]], "boundary_at_z_A": 13.78, "symbols": "Ir Ir Ir Ir Ir Ir Ir Ir Ir Ir Ir Ir Ir Ir Ir Ir Ir Ir Ir Ir Ir Ir Ir Ir Ir Ir Ir Ir Ir Ir Ir Ir Ir Ir Ir Ir Ir Ir Ir Ir Ir Ir Ir Ir Ir Ir Ir Ir Ir Ir Ir Ir Ir Ir Ir Ir Ir Ir Ir Ir Ir Ir Ir Ir Ir Ir Ir Ir Ir Ir Ir Ir Ir Ir Ir Ir Ir Ir Ir Ir Ir Ir Ir Ir Ir Ir Ir Ir Ir Ir Ir Ir Ir Ir Ir Ir Ir Ir Ir Ir Ir Ir Ir Ir Ir Ir Ir Ir Ir Ir Ir Ir Ir Ir Ir Ir Ir Ir Ir Ir Ir Ir Ir Ir Ir Ir Ir Ir Ir Ir Ir Ir Ir Ir Ir Ir Ir Ir Ir Ir Ir Ir Ir Ir Ir Ir Ir Ir Ir Ir Ir Ir Ir Ir Ir Ir Ir Ir Ir Ir Ir Ir Ir Ir Ir Ir Ir Ir Ir Ir Ir Ir Ir Ir Ir Ir Sn", "lowest_form_A": [[-0.96, 8.61, 0.59], [-2.88, 6.67, 1.09], [-0.96, 10.94, 1.81], [-0.96, 7.9, 25.75], [-2.88, 9.71, 26.47], [-0.96, 11.64, 26.97], [2.88, 2.53, 0.59], [0.96, 0.59, 1.09], [2.88, 4.87, 1.81], [2.88, 1.83, 25.75], [0.96, 3.63, 26.47], [2.88, 5.57, 26.97], [2.88, 8.61, 0.59], [0.96, 6.67, 1.09], [2.88, 10.94, 1.81], [2.88, 7.9, 25.75], [0.96, 9.71, 26.47], [2.88, 11.64, 26.97], [6.73, 8.61, 0.59], [4.81, 6.67, 1.09], [6.73, 10.94, 1.81], [6.73, 7.9, 25.75], [4.81, 9.71, 26.47], [6.73, 11.64, 26.97], [-2.88, 9.1, 2.3], [-0.96, 7.3, 2.9], [-2.88, 11.52, 3.52], [-0.96, 9.71, 4.16], [-2.89, 7.9, 4.73], [-0.96, 12.15, 5.33], [-2.88, 10.32, 5.94], [-0.97, 8.5, 6.55], [-2.89, 6.69, 7.14], [-0.95, 10.93, 7.76], [-2.88, 9.1, 8.37], [-0.98, 7.28, 8.94], [-0.97, 9.7, 10.17], [-2.92, 7.84, 10.83], [-0.98, 6.15, 11.31], [-2.83, 10.27, 11.92], [-0.97, 8.48, 12.64], [-2.78, 6.46, 13.18], [-2.83, 9.67, 14.38], [-0.97, 11.52, 14.94], [-2.86, 7.3, 15.58], [-0.95, 9.11, 16.14], [-2.89, 10.94, 16.75], [-0.96, 6.7, 17.37], [-2.86, 8.51, 18.02], [-0.96, 10.33, 18.57], [-2.87, 6.08, 19.19], [-0.96, 7.9, 19.8], [-2.89, 9.74, 20.42], [-0.96, 11.53, 20.98], [-2.89, 7.3, 21.61], [-0.96, 9.11, 22.23], [-2.88, 10.94, 22.82], [-0.96, 6.68, 23.4], [-2.88, 8.49, 24.04], [-0.96, 10.34, 24.66], [-2.88, 12.14, 25.26], [0.96, 3.02, 2.3], [2.88, 1.22, 2.9], [0.96, 5.44, 3.54], [2.88, 3.63, 4.17], [0.96, 1.82, 4.74], [2.9, 6.07, 5.33], [0.96, 4.25, 5.95], [2.87, 2.4, 6.58], [0.96, 0.61, 7.16], [2.89, 4.84, 7.74], [0.96, 3.04, 8.39], [2.87, 1.2, 9.01], [0.96, 5.44, 9.53], [2.92, 3.66, 10.13], [-0.97, 12.1, 11.42], [2.89, -0.05, 11.42], [2.35, 4.07, 12.66], [2.89, 1.81, 13.88], [0.96, 0.17, 13.24], [0.96, 3.57, 14.64], [2.87, 5.5, 14.9], [0.96, 1.18, 15.63], [2.95, 3.07, 16.2], [0.96, 4.88, 16.83], [2.89, 0.62, 17.37], [0.96, 2.44, 18.02], [2.88, 4.25, 18.6], [0.96, 0.0, 19.16], [2.89, 1.81, 19.79], [0.96, 3.66, 20.42], [2.88, 5.46, 21.01], [0.96, 1.21, 21.6], [2.88, 3.03, 22.23], [0.96, 4.87, 22.83], [2.88, 0.6, 23.39], [0.96, 2.41, 24.03], [2.88, 4.26, 24.66], [0.96, 6.06, 25.26], [0.96, 9.1, 2.3], [2.88, 7.3, 2.9], [0.96, 11.53, 3.52], [2.88, 9.71, 4.16], [0.96, 7.9, 4.74], [2.88, 12.15, 5.33], [0.96, 10.33, 5.94], [2.89, 8.5, 6.55], [0.96, 6.7, 7.16], [2.87, 10.92, 7.77], [0.96, 9.11, 8.36], [2.9, 7.28, 8.95], [0.96, 11.55, 9.58], [2.88, 9.7, 10.17], [0.96, 7.82, 10.79], [2.89, 6.14, 11.31], [0.96, 10.22, 11.87], [2.89, 8.48, 12.64], [0.96, 6.45, 13.12], [0.96, 9.62, 14.35], [2.88, 11.52, 14.94], [0.96, 7.29, 15.57], [2.87, 9.11, 16.14], [0.96, 10.91, 16.74], [2.87, 6.7, 17.37], [0.96, 8.5, 17.98], [2.88, 10.33, 18.57], [0.96, 6.08, 19.21], [2.88, 7.9, 19.8], [0.96, 9.74, 20.4], [2.88, 11.53, 20.98], [0.96, 7.31, 21.63], [2.88, 9.11, 22.23], [0.96, 10.94, 22.82], [2.88, 6.68, 23.4], [0.96, 8.5, 24.04], [2.88, 10.34, 24.66], [0.96, 12.14, 25.25], [4.81, 9.1, 2.3], [6.73, 7.3, 2.9], [4.8, 11.53, 3.52], [6.73, 9.71, 4.17], [4.81, 7.9, 4.73], [6.72, 12.15, 5.33], [4.8, 10.32, 5.94], [6.74, 8.48, 6.58], [4.81, 6.69, 7.14], [6.72, 10.92, 7.74], [4.8, 9.1, 8.37], [6.74, 7.28, 9.01], [4.78, 11.54, 9.53], [6.69, 9.74, 10.13], [4.84, 7.84, 10.83], [6.72, 7.89, 13.87], [4.75, 10.27, 11.92], [7.26, 10.15, 12.66], [4.7, 6.46, 13.18], [4.74, 9.67, 14.38], [6.73, 11.58, 14.9], [4.78, 7.3, 15.58], [6.66, 9.15, 16.2], [4.81, 10.94, 16.75], [6.72, 6.7, 17.37], [4.78, 8.51, 18.02], [6.72, 10.33, 18.6], [4.79, 6.08, 19.19], [6.72, 7.89, 19.79], [4.8, 9.74, 20.42], [6.73, 11.54, 21.01], [4.81, 7.3, 21.61], [6.73, 9.11, 22.23], [4.81, 10.94, 22.82], [6.73, 6.68, 23.39], [4.81, 8.49, 24.04], [6.73, 10.34, 24.66], [4.8, 12.14, 25.26], [-2.86, 11.54, 9.53], [0.96, 2.08, 11.27]], "top_of_the_easiest_route_A": [[-0.96, 8.61, 0.59], [-2.88, 6.67, 1.09], [-0.96, 10.94, 1.81], [-0.96, 7.9, 25.75], [-2.88, 9.71, 26.47], [-0.96, 11.64, 26.97], [2.88, 2.53, 0.59], [0.96, 0.59, 1.09], [2.88, 4.87, 1.81], [2.88, 1.83, 25.75], [0.96, 3.63, 26.47], [2.88, 5.57, 26.97], [2.88, 8.61, 0.59], [0.96, 6.67, 1.09], [2.88, 10.94, 1.81], [2.88, 7.9, 25.75], [0.96, 9.71, 26.47], [2.88, 11.64, 26.97], [6.73, 8.61, 0.59], [4.81, 6.67, 1.09], [6.73, 10.94, 1.81], [6.73, 7.9, 25.75], [4.81, 9.71, 26.47], [6.73, 11.64, 26.97], [-2.88, 9.1, 2.3], [-0.96, 7.3, 2.9], [-2.88, 11.52, 3.53], [-0.96, 9.71, 4.16], [-2.89, 7.9, 4.74], [-0.96, 12.15, 5.33], [-2.88, 10.33, 5.95], [-0.97, 8.49, 6.56], [-2.88, 6.68, 7.15], [-0.96, 10.92, 7.76], [-2.89, 9.11, 8.4], [-0.98, 7.28, 8.97], [-2.9, 11.54, 9.54], [-0.94, 9.71, 10.15], [-2.91, 7.88, 10.84], [-0.98, 6.06, 11.35], [-2.77, 10.31, 11.9], [-0.97, 8.48, 12.56], [-2.74, 6.43, 13.18], [-2.6, 9.47, 14.35], [-0.96, 11.54, 14.94], [-2.91, 7.25, 15.6], [-0.96, 9.18, 16.23], [-2.93, 10.96, 16.7], [-1.0, 6.68, 17.39], [-2.9, 8.52, 18.0], [-0.98, 10.35, 18.59], [-2.9, 6.08, 19.19], [-0.97, 7.9, 19.79], [-2.89, 9.74, 20.41], [-0.98, 11.54, 20.99], [-2.88, 7.29, 21.61], [-0.97, 9.12, 22.23], [-2.89, 10.94, 22.82], [-0.96, 6.68, 23.39], [-2.88, 8.49, 24.03], [-0.96, 10.34, 24.66], [-2.88, 12.14, 25.26], [0.96, 3.02, 2.3], [2.88, 1.22, 2.9], [0.96, 5.44, 3.53], [2.88, 3.63, 4.17], [0.96, 1.82, 4.74], [2.88, 6.06, 5.34], [0.95, 4.25, 5.95], [2.88, 2.4, 6.58], [0.96, 0.61, 7.15], [2.88, 4.85, 7.75], [0.96, 3.03, 8.4], [2.88, 1.2, 9.02], [0.97, 5.46, 9.54], [2.88, 3.64, 10.22], [0.98, 1.8, 10.84], [2.88, 0.02, 11.46], [0.84, 4.24, 11.9], [2.88, 1.73, 13.82], [0.82, 0.36, 13.18], [0.68, 3.39, 14.35], [2.88, 6.65, 14.77], [0.98, 1.18, 15.6], [2.88, 3.06, 16.16], [1.0, 4.89, 16.7], [2.88, 0.6, 17.38], [0.98, 2.44, 17.99], [2.88, 4.25, 18.56], [0.97, -0.0, 19.19], [2.88, 1.82, 19.79], [0.96, 3.66, 20.41], [2.88, 5.46, 21.0], [0.96, 1.22, 21.61], [2.88, 3.03, 22.22], [0.97, 4.86, 22.82], [2.88, 0.6, 23.39], [0.96, 2.41, 24.04], [2.88, 4.26, 24.66], [0.96, 6.06, 25.26], [0.96, 9.1, 2.3], [2.88, 7.3, 2.91], [0.96, 11.53, 3.52], [2.88, 9.71, 4.16], [0.96, 7.9, 4.73], [2.88, 12.14, 5.34], [0.96, 10.33, 5.94], [2.88, 8.48, 6.56], [0.94, 6.69, 7.14], [2.88, 10.93, 7.76], [0.97, 9.11, 8.36], [2.88, 7.28, 8.95], [0.99, 11.54, 9.56], [2.88, 9.7, 10.2], [0.96, 7.86, 10.78], [2.88, 6.1, 11.37], [0.96, 10.27, 11.92], [2.88, 8.49, 12.72], [0.83, 6.64, 13.14], [0.93, 9.64, 14.37], [2.88, 11.48, 14.92], [0.69, 7.34, 15.61], [2.88, 9.14, 16.15], [0.97, 10.91, 16.76], [2.88, 6.7, 17.39], [0.97, 8.51, 18.02], [2.88, 10.33, 18.59], [0.98, 6.09, 19.17], [2.88, 7.91, 19.82], [0.94, 9.75, 20.41], [2.88, 11.53, 21.0], [0.96, 7.3, 21.61], [2.88, 9.12, 22.23], [0.96, 10.94, 22.83], [2.88, 6.68, 23.39], [0.96, 8.49, 24.04], [2.88, 10.34, 24.66], [0.96, 12.14, 25.26], [4.81, 9.1, 2.3], [6.73, 7.3, 2.9], [4.8, 11.53, 3.52], [6.73, 9.71, 4.16], [4.81, 7.9, 4.73], [6.72, 12.14, 5.33], [4.8, 10.33, 5.94], [6.73, 8.49, 6.56], [4.82, 6.69, 7.14], [6.72, 10.92, 7.76], [4.79, 9.1, 8.36], [6.74, 7.28, 8.97], [4.77, 11.54, 9.56], [6.7, 9.71, 10.15], [4.79, 7.86, 10.78], [6.74, 6.06, 11.35], [4.8, 10.27, 11.92], [6.72, 8.48, 12.56], [4.93, 6.64, 13.14], [4.84, 9.64, 14.37], [6.72, 11.54, 14.94], [5.06, 7.34, 15.61], [6.72, 9.18, 16.23], [4.79, 10.91, 16.76], [6.76, 6.69, 17.39], [4.8, 8.51, 18.02], [6.74, 10.35, 18.59], [4.78, 6.09, 19.17], [6.74, 7.9, 19.79], [4.82, 9.75, 20.41], [6.74, 11.54, 20.99], [4.81, 7.3, 21.61], [6.73, 9.12, 22.23], [4.81, 10.94, 22.83], [6.73, 6.68, 23.39], [4.81, 8.49, 24.04], [6.73, 10.34, 24.66], [4.81, 12.14, 25.26], [2.88, 4.44, 13.58]]}, "run_times": ["search for forms and paths on the learned potential PET-MAD, 25 runs (107 to 177 atoms): 2 to 4,527 s each on 8 vCPUs (AMD EPYC, Intel Xeon).", "search for forms and paths on the learned potential PET-MAD, 2 runs (175 to 177 atoms): 2,039 to 13,716 s each on 16 vCPUs (AMD EPYC, Intel Xeon).", "force constants on the learned potential PET-MAD, from which DFT's optimiser starts, 23 runs (175 to 177 atoms): 61 to 303 s each on 8 vCPUs (AMD EPYC, Intel Xeon).", "r²SCAN relaxations of forms, paths and saddles in the DFT code, 28 runs (175 to 177 atoms): 18 to 177 s each on one H100.", "r²SCAN single point, with a search for lower electronic states, in the DFT code, 27 runs (107 to 177 atoms): 47 to 86 s each on one H100.", "PBEsol stresses of the perfect crystal, for its lattice, in the DFT code (1 atoms): 5 s on 16 vCPUs (AMD EPYC).", "PBEsol single point, with a search for lower electronic states, in the DFT code, 10 runs (175 to 177 atoms): 26 to 35 s each on one H100.", "RPBE stresses of the perfect crystal, for its lattice, in the DFT code (1 atoms): 5 s on 16 vCPUs (AMD EPYC).", "RPBE single point, with a search for lower electronic states, in the DFT code, 10 runs (175 to 177 atoms): 28 to 43 s each on one H100.", "r²SCAN single point, with a search for lower electronic states, in the DFT code, 2 runs (108 to 176 atoms): 49 to 62 s each on one H200.", "PBEsol single point, with a search for lower electronic states, in the DFT code (176 atoms): 26 s on one H200.", "RPBE single point, with a search for lower electronic states, in the DFT code (176 atoms): 26 s on one H200.", "r²SCAN relaxations of forms, paths and saddles in the DFT code, 5 runs (107 to 108 atoms): 376 to 874 s each on 8 vCPUs (AMD EPYC 9755).", "PBEsol single point, with a search for lower electronic states, in the DFT code, 4 runs (107 to 108 atoms): 214 to 252 s each on 8 vCPUs (AMD EPYC, AMD EPYC 9755).", "RPBE single point, with a search for lower electronic states, in the DFT code, 4 runs (107 to 108 atoms): 233 to 444 s each on 8 vCPUs (AMD EPYC, AMD EPYC 9755)."]}